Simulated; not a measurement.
{"formula": "Pt2CuB2", "space_group": "I4/mmm", "property": "relaxed structure and formation energy", "method": {"name": "r²SCAN", "program": "our DFT code", "known_error": "On alloys and other crystals with few anions or none in our tests, it missed measured formation enthalpies by 0.05 eV per atom and volumes by 1.5% on average. Its competing phases and elements may have used any of our builds. Put on one zero, their energies agreed within 0.13 meV per atom in nine of ten, but about one magnetic run in fifty ended in another state."}, "notes": ["A learned potential took the relaxation's first steps, and DFT finished it. No distortion of lower symmetry was looked for, except any that an order of spins or orbitals brings, so the crystal may be unstable against one.", "The values with spin–orbit coupling rest on a further run, with no atom moved. All the others leave it out. In our tests on six compounds, our DFT code and VASP differed by 0.01 eV per atom on average in the coupling's effect on the formation energy.", "The hull is built from a list of measured and predicted phases of these elements, in the same method. Most of those were relaxed by a learned potential and then loosely by DFT, which in a few left the potential's cell as it was.", "In our tests the cohesive energies of 22 transition metals missed by 0.4 eV per atom on average, and a compound carries its elements' errors in proportion.", "The states at the Fermi level are averaged over about 0.1 eV.", "The formation energy is relative to fcc Pt, fcc Cu and α-rhombohedral B.", "Our list of phases has no other structure of this formula, so none was compared."], "structure": {"cell": {"a": 3.135, "c": 11.693}, "sites": [["Pt", "4e", 0, 0, 0.3744], ["Cu", "2a", 0, 0, 0], ["B", "4d", 0, 0.5, 0.25]], "relaxed_in": "r²SCAN", "before_relaxation": {"source": "a calculated one from the Open Quantum Materials Database", "space_group": "I4/mmm", "cell": {"a": 3.163, "c": 11.731}, "sites": [["Pt", "4e", 0, 0, 0.3739], ["Cu", "2a", 0, 0, 0], ["B", "4d", 0, 0.5, 0.25]]}}, "values": {"formation_energy_eV_per_atom": -0.157, "energy_above_hull_meV_per_atom": 46, "cohesive_energy_eV_per_atom": 5.68, "band_gap_eV": 0.0, "states_at_fermi_level_per_eV_per_atom": 0.18, "unenhanced_sommerfeld_coefficient_mJ_per_K2_per_mol_of_atoms": 0.43, "density_g_per_cm3": 13.74, "volume_Å3_per_atom": 11.49, "magnetic_order": "none", "formation_energy_with_spin_orbit_eV_per_atom": -0.147, "band_gap_with_spin_orbit_eV": 0.0, "states_at_fermi_level_with_spin_orbit_per_eV_per_atom": 0.18, "dimensions_of_bonding": 3, "is_polar": false, "nearest_neighbours_Å": {"Pt–B": 2.14, "Pt–Cu": 2.66}, "neighbours": {"Pt": "4 B at 2.14 Å, 4 Cu at 2.66 Å and 1 Pt at 2.94 Å", "Cu": "8 Pt at 2.66 Å [cube]", "B": "4 Pt at 2.14 Å and 4 B at 2.22 Å"}, "shortest_distances_of_other_pairs_Å": {"Cu–Cu": 3.13}, "lowest_mixture_of_other_formulas": [{"formula": "Pt2CuB", "space_group": "Cmcm", "share_of_atoms": 0.8, "formation_energy_eV_per_atom": -0.255, "structure_is_from": "OQMD"}, {"formula": "B", "share_of_atoms": 0.2}], "energy_above_that_mixture_meV_per_atom": 46}, "notes_on_the_results": {"notes": ["No lower state came from starting with parallel spins."]}, "run_times": {"relaxation_and_ground_state": ["The learned potential PET-MAD, first guess at the structure, which DFT may not use (5 atoms): 18 s on 4 vCPUs (AMD EPYC).", "Our DFT code, r²SCAN single point, 5 runs (5 atoms): from 6 s (144 k-points, spin-polarised) to 10 s (1,728 k-points) on 4 vCPUs (AMD EPYC), summing to 40 s.", "Our DFT code, r²SCAN relaxation (5 atoms, 800 k-points, 8 steps): 15 s on 4 vCPUs (AMD EPYC).", "Our DFT code, r²SCAN single point with band energies (5 atoms, 800 k-points, bands at 346 k-points): 14 s on 4 vCPUs (AMD EPYC).", "Our DFT code, r²SCAN single point with density of states (5 atoms, 486 k-points, 3,888-point k-mesh for the density of states): 14 s on 4 vCPUs (AMD EPYC).", "Our DFT code, r²SCAN+SOC single point with density of states (5 atoms, 486 k-points, 3,888-point k-mesh for the density of states): 15 s on 16 vCPUs (AMD EPYC).", "Together these used 11 vCPU-minutes."]}}